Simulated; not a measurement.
{"formula": "KNaCuSi4O10", "space_group": "P-1", "property": "dielectric response", "method": {"name": "r²SCAN finite displacements for the vibrations and the Born charges, by forces and Berry phases, and HSE06 perturbation theory for the electronic permittivity, at 0 K, in its magnetic order", "program": "dft", "known_error": "In our tests of this method on magnetic insulators in which HSE06 gave a value, most of them with a U, the electronic permittivity was typically 5% from the measured one (12 crystals, whose mean errors reached 10%), and the static one typically 7% (15, many measured at room temperature, whose mean errors reached 21%)."}, "notes": ["Perturbation theory here doesn't take r²SCAN with spin, so the electronic permittivity is HSE06's, on the same structure.", "The indices and the reflectance, at normal incidence, hold well below the gap and above the vibrations, and the polarisability is by Clausius and Mossotti's relation. A single permittivity is a mean over directions, and the single index and the reflectance follow from the mean electronic permittivity. The principal indices are listed lowest first, and the birefringence is their spread.", "Tensors have x along a and y in the plane of a and b, and a Born tensor is that of the atom at its site's listed position, with a row for each direction of the field. An element's sites are numbered in the structure's order.", "The listed frequencies are harmonic, at Γ and transverse, with each degenerate set given once. Stability away from Γ wasn't calculated.", "The remaining notes are on the crystal's structure and ground state.", "r²SCAN can choose the wrong magnetic order, or give one to a crystal that really has none."], "caution": "The crystal's structure or ground state is in some doubt; see the notes after the results.", "structure": {"cell": {"a": 6.975, "b": 7.976, "c": 9.788, "alpha": 105.4, "beta": 99.36, "gamma": 114.07}, "sites": [["K", "2i", 0.1744, 0.2942, 0.4976], ["Na", "2i", 0.1653, 0.6255, 0.9084], ["Cu", "2i", 0.3307, 0.3665, 0.0866], ["Si", "2i", 0.0636, 0.8533, 0.223], ["Si", "2i", 0.3083, 0.6721, 0.357], ["Si", "2i", 0.3449, 0.1127, 0.7778], ["Si", "2i", 0.461, 0.7834, 0.7099], ["O", "2i", 0.055, 0.3044, 0.942], ["O", "2i", 0.0921, 0.066, 0.7057], ["O", "2i", 0.13, 0.7552, 0.3383], ["O", "2i", 0.2096, 0.453, 0.2428], ["O", "2i", 0.2819, 0.0526, 0.2433], ["O", "2i", 0.3253, 0.898, 0.7708], ["O", "2i", 0.3624, 0.6814, 0.528], ["O", "2i", 0.4216, 0.6079, 0.768], ["O", "2i", 0.462, 0.1688, 0.6533], ["O", "2i", 0.4646, 0.2828, 0.9374]], "relaxed_in": "r²SCAN", "starting_structure": "a measured one from the Crystallography Open Database"}, "values": {"static_permittivity": 5.7, "electronic_permittivity": 2.44, "ionic_permittivity": 3.26, "refractive_index": 1.56, "principal_refractive_indices": [1.532, 1.573, 1.583], "birefringence": 0.051, "reflectance_below_the_gap": 0.048, "electronic_polarisability_Å3_per_formula_unit": 17.7, "static_permittivity_tensor": [[5.99, -0.24, 0.21], [-0.24, 5.36, -0.4], [0.21, -0.4, 5.77]], "electronic_permittivity_tensor": [[2.46, -0.04, 0], [-0.04, 2.37, 0.01], [0, 0.01, 2.5]], "born_charges_e": [{"site": "K", "mean": 1.23, "tensor": [[1.11, 0.09, 0], [0.05, 1.23, 0.06], [-0.01, 0.02, 1.34]]}, {"site": "Na", "mean": 1.08, "tensor": [[1.25, 0.02, 0.02], [0.05, 1.06, -0.03], [0.01, -0.02, 0.94]]}, {"site": "Cu", "mean": 1.8, "tensor": [[1.99, -0.11, -0.04], [-0.26, 1.11, -0.09], [-0.01, -0.04, 2.29]]}, {"site": "Si1", "mean": 3.15, "tensor": [[3.36, 0.13, 0.58], [0.23, 3.09, 0.06], [0.18, 0.37, 3.0]]}, {"site": "Si2", "mean": 3.26, "tensor": [[3.09, -0.36, -0.13], [-0.16, 3.02, 0.14], [0.07, -0.11, 3.67]]}, {"site": "Si3", "mean": 3.12, "tensor": [[3.27, -0.46, -0.4], [-0.05, 3.06, 0.1], [-0.13, 0.44, 3.03]]}, {"site": "Si4", "mean": 3.35, "tensor": [[3.04, -0.39, 0.02], [-0.19, 3.56, -0.03], [0.03, -0.32, 3.47]]}, {"site": "O1", "mean": -1.55, "tensor": [[-1.54, -0.04, -0.57], [-0.02, -1.09, -0.23], [-0.38, -0.3, -2.03]]}, {"site": "O2", "mean": -1.7, "tensor": [[-2.62, 0.12, -0.04], [0.03, -1.11, -0.19], [-0.04, -0.22, -1.38]]}, {"site": "O3", "mean": -1.79, "tensor": [[-2.14, 0.73, -0.46], [0.55, -1.66, 0.37], [-0.33, 0.34, -1.56]]}, {"site": "O4", "mean": -1.57, "tensor": [[-1.4, 0.27, 0.45], [0.19, -1.48, -0.4], [0.36, -0.38, -1.84]]}, {"site": "O5", "mean": -1.79, "tensor": [[-1.86, -0.87, -0.29], [-0.84, -2.33, -0.25], [-0.3, -0.36, -1.18]]}, {"site": "O6", "mean": -1.76, "tensor": [[-1.96, 0.89, 0.32], [0.69, -2.15, -0.19], [0.3, -0.22, -1.18]]}, {"site": "O7", "mean": -1.92, "tensor": [[-1.06, 0.11, -0.08], [0.06, -1.31, 0.19], [-0.09, 0.33, -3.4]]}, {"site": "O8", "mean": -1.59, "tensor": [[-1.36, 0.32, -0.32], [0.28, -1.82, 0.36], [-0.36, 0.49, -1.58]]}, {"site": "O9", "mean": -1.73, "tensor": [[-1.75, -0.54, 0.46], [-0.57, -1.84, 0.35], [0.37, 0.36, -1.61]]}, {"site": "O10", "mean": -1.57, "tensor": [[-1.4, 0.1, 0.48], [-0.03, -1.33, -0.23], [0.33, -0.37, -1.99]]}], "infrared_active_frequencies_cm-1": [76, 97, 108, 114, 128, 134, 151, 162, 169, 184, 197, 200, 217, 230, 238, 254, 268, 294, 309, 329, 343, 354, 378, 380, 400, 422, 432, 461, 465, 485, 491, 520, 583, 625, 684, 748, 756, 787, 983, 993, 1011, 1015, 1029, 1037, 1070, 1087, 1121, 1147], "permittivity_that_each_adds": [0.25, 0.27, 0.22, 0.09, 0.15, 0.04, 0.11, 0.04, 0.19, 0.08, 0.0, 0.09, 0.11, 0.03, 0.0, 0.02, 0.04, 0.05, 0.05, 0.02, 0.03, 0.02, 0.02, 0.02, 0.04, 0.24, 0.06, 0.04, 0.11, 0.04, 0.05, 0.05, 0.06, 0.0, 0.05, 0.04, 0.0, 0.0, 0.18, 0.04, 0.05, 0.04, 0.06, 0.08, 0.04, 0.01, 0.02, 0.02], "other_optical_frequencies_cm-1": [52, 64, 67, 81, 94, 101, 116, 125, 144, 151, 162, 175, 182, 193, 217, 221, 240, 249, 259, 267, 276, 308, 321, 332, 347, 371, 390, 407, 415, 427, 454, 465, 502, 504, 526, 587, 662, 684, 705, 786, 791, 976, 994, 1000, 1010, 1020, 1027, 1092, 1108, 1115, 1134], "highest_polar_longitudinal_frequency_cm-1": 1195}, "measured": ["Measured: refractive index 1.574 (litidionite, triclinic, at 589 nm, single value)."], "ground_state": {"method": "r²SCAN", "program": "dft", "energy_above_hull_meV_per_atom": 1, "magnetic_order": "ferromagnetic", "kind_of_order_is_decided_in_this_method": false}, "notes_on_the_results": {"notes": ["Of the 3.26 that the ions add to the mean permittivity, 0.27 comes from the vibration at 97 cm⁻¹ (kinetic energy 46% K and 44% O). The lowest vibration that adds 0.1 or more is at 76 cm⁻¹ (45% O and 44% K), and adds 0.25. The polar vibrations' mean frequency, weighted by what each adds and taken over inverse squares, is 154 cm⁻¹.", "The lowest optical vibration's kinetic energy is 60% O, 25% Si and 11% K, and the highest one's 77% O and 23% Si.", "The structure's symmetry forbids piezoelectricity.", "For comparison, the crystal was relaxed again and calculated wholly in PBEsol, with a U of 7 eV on Cu. Its volume there is 0.6% larger. Its gap on the k-mesh is then 2.53 eV. That gives a mean electronic permittivity of 2.67 and a static one of 6.28, with the lowest vibration at 54 cm⁻¹. That relaxation, and any run in PBEsol with phonons or Berry phases, count in this record's times, but not in its values.", "The remaining notes are on the crystal's structure and ground state.", "The magnetic order is undecided, since the lowest states are too close to rank with confidence.", "The gap depends on the order: in r²SCAN and on the same k-points, another state, with opposed spins and no net moment, has a gap that is 0.09 eV wider.", "Without a U, the gap in r²SCAN of a compound with moments on an open d shell can be several times too narrow."]}, "run_times": {"this_property": ["r²SCAN finite-difference Γ-point phonons with their ground state (34 atoms, 48 k-points, spin-polarised): 36 min on 16 vCPUs (Intel Xeon).", "r²SCAN single point with Berry-phase polarisation, 103 runs (34 atoms, 60 k-points, spin-polarised): 28 to 98 s each on 16 vCPUs, summing to 1.8 h.", "HSE06 single point (34 atoms, 12 k-points, spin-polarised): 73 s on 16 vCPUs (Intel Xeon).", "HSE06 DFPT permittivity and Born charges with their ground state (34 atoms, 12 k-points, further k-points of its own for the field's response, spin-polarised): 12 min on 32 vCPUs (Intel Xeon).", "PBEsol+U single point, 3 runs (34 atoms, spin-polarised): from 8 s (24 k-points) to 39 s (100 k-points) on 16 vCPUs (AMD EPYC), summing to 56 s.", "PBEsol+U search for the lowest filling of the orbitals (34 atoms, 8 k-points, spin-polarised, light settings): 3.4 min on 4 vCPUs (Intel Xeon).", "PBEsol+U relaxation (34 atoms, 24 k-points, spin-polarised, 7 steps): 49 s on 16 vCPUs (Intel Xeon).", "PBEsol+U single point with band energies, 3 runs (34 atoms, 100 k-points, spin-polarised): from 36 s (bands at 60 k-points) to 74 s (bands at 15 k-points) on 16 vCPUs, summing to 2.5 min.", "PBEsol+U DFPT Γ-point phonons, permittivity and Born charges with their ground state (34 atoms, 48 k-points, further k-points of its own for the field's response, spin-polarised): 15 min on 16 vCPUs (Intel Xeon).", "Together these used 51 vCPU-hours."]}}